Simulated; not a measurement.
{"formula": "Nb4V2Mo3", "space_group": "P-3m1", "property": "electric field gradients and quadrupole couplings", "method": {"name": "r²SCAN", "program": "dft", "known_error": "In our tests on 74 crystals, none a known magnet or with a U, 83 quadrupole couplings lay typically 10% from the measured ones, but small ones can be far off, and in four salts with nearly degenerate d orbitals Fe's Mössbauer splittings were mostly 1.6 to 3 times too large."}, "notes": ["The gradients are those of the magnetic state, whose order, uneven filling of the orbitals or slight distortion can give a site a gradient or an asymmetry that the structure's symmetry forbids. An NQR line leaves out the hyperfine field of that order, which would split it.", "The remaining notes are on the crystal's structure and ground state.", "r²SCAN can give a metal moments that are too large, or that the real one lacks, and can choose the wrong order."], "caution": "Some of these results are doubtful; see the notes after them.", "structure": {"cell": {"a": 4.51, "c": 8.278}, "sites": [["Nb", "2c", 0, 0, 0.3294], ["Nb", "2d", "1/3", "2/3", 0.1099], ["V", "2d", "1/3", "2/3", 0.7699], ["Mo", "1a", 0, 0, 0], ["Mo", "2d", "1/3", "2/3", 0.448]], "relaxed_in": "r²SCAN", "starting_structure": "a calculated one from the Alexandria database"}, "values": {"sites": null}, "ground_state": {"method": "r²SCAN", "program": "dft", "energy_above_hull_meV_per_atom": 56, "magnetic_order": "ferromagnetic", "kind_of_order_is_decided_in_this_method": false}, "notes_on_the_results": {"notes": ["The gradients are for atoms at rest. Vzz is the tensor's principal value of largest size, in 10²¹ V/m², and η its asymmetry. C_Q is the size of eQVzz/h, for ⁹³Nb, which has spin 9/2 and Q = −320 mb (Stone, IAEA, INDC(NDS)-0833, 2021). A site's number counts its element's sites in the structure's order. None is given as a value, since a gradient at Nb didn't settle.", "At Nb1, Vzz = +1.21 along c (along its bonds to Mo and Nb) and η = 0, so ⁹³Nb has C_Q = 9.36 MHz and its highest NQR line at 1.56 MHz.", "The gradient at Nb2 didn't settle, since its Vzz of about +0.33 changes by 0.09 on a coarser mesh of k-points.", "By Löwdin's projections, Nb1's d orbitals hold 4.39 electrons, and dxy + dx²−y² − (dxz + dyz)/2 − dz² is +0.02, with z along the axis of Vzz. These counts move charge from anions to cations, so they compare only between sites with like neighbours, and to about 0.03 electron. A positive imbalance makes Vzz more positive, but uneven p orbitals, which aren't counted, often outweigh it.", "Vzz at other sites: V −0.34, Mo1 −0.16, Mo2 +0.36. Vzz at Mo1 is unsure, since it changes much with the k-points.", "At another element's site that isn't called unsure, a coarser mesh of k-points may change the gradient by up to a quarter, or by 0.04 × 10²¹ V/m² where it is small.", "The remaining notes are on the crystal's structure and ground state.", "The magnetic order is undecided, since the lowest states are too close to rank with confidence."]}, "run_times": {"this_property": ["r²SCAN single point with electric field gradients, 2 runs (9 atoms, spin-polarised): 60 s (1,536 k-points) and 92 s (3,240 k-points) on 16 vCPUs (AMD EPYC).", "r²SCAN single point (9 atoms, 726 k-points, spin-polarised): 32 s on 16 vCPUs (AMD EPYC).", "Together these used 49 vCPU-minutes."]}}